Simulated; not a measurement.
{"property": "adsorption energy", "adsorbate": "EtCOOH", "adsorbate_name": "propionic acid", "adsorbate_formula": "C3H6O2", "surface": "TiN(111), with a full layer of O in the places of the next N, and H on one O in three", "series": ["Adsorption of the carboxylic acids, RCOOH, on TiN(111), with a full layer of O in the places of the next N, and H on one O in three, changing the group R", "Adsorption of ethyl compounds, EtX, on TiN(111), with a full layer of O in the places of the next N, and H on one O in three, changing the head group X", "Adsorption of EtCOOH on the metals, nitrides and oxides that meet in selective deposition, changing the surface", "Adsorption of EtCOOH on TiN(111), changing how the surface is ended"], "definition": "The energy of the slab with one adsorbate, less those of the relaxed clean slab and the free adsorbate, so that a negative one means binding. It has no zero-point, thermal or spin–orbit term.", "method": "Plane-wave PAW DFT, with a dipole correction and Gaussian smearing of 0.2 eV, extrapolated to none. r²SCAN+rVV10 relaxed the slabs at a cutoff of 570 eV with a shifted 2×2 mesh, and their energies are single points with a shifted 3×3 mesh. rev-vdW-DF2 and vdW-DF2 each relaxed the lowest structure and its references again, with no search of its own (so a looser form may be lower in it) and with the slab scaled to its own lattice, at 510 eV (570 for vdW-DF2). The free adsorbate is in a box, at Γ with 0.01 eV of smearing, relaxed from a conformer that the learned potential OrbMol chose. The DFT code's cutoffs are the middle of a smooth edge, and its single points have its search for lower electronic states. The slab's runs have no spin.", "slab": "The slab was cut from the bulk crystal, with 7 atomic layers, of which 4 are Ti. The lowest 3 are held at the bulk's places. A held layer of O covers its back. Its cell has 48 Ti, 36 N, 24 O and 4 H, and one adsorbate on one side, which is 1.08 per nm².", "search": "The learned potential PET-MAD with D3 and another learned potential proposed poses from 240 starts and 48 further moves. DFT took a few steps in 10 trials, and went on to relax 5. The search was for the whole molecule, and didn't look for its reactions, whose products may lie much lower. Starts were put in contact, so a barrier may lie between the gas and a structure here.", "known_errors": "This sort of face wasn't checked against measurements. On others r²SCAN+rVV10 mostly bound small adsorbates too strongly, with mean errors of 23% for atoms, radicals and CO on bare metals, 31% for other molecules there and 41% on bare conducting compounds. Against the RPA on its own structures, on Cu, Ru, Mo and TiN, r²SCAN+rVV10 bound molecules more strongly by 0.42 eV on average (44%, in 38 cases), and atoms and radicals by 0.45 eV (12%, in 17). rev-vdW-DF2 did so by 21% and 13%. In 70 random cases, two searches that were at least as thorough as this one differed by over 0.05 eV in five (by up to 1.2 eV, or about 50%), and in a sixth only one of them found a minimum with the molecule whole. So a lower structure is missed in a few per cent or more. In 25 cases, 1.3 to 2 times the area moved the energy by 0.02 eV on average (1%), and 0.19 at most. On ten metallic faces two more held layers moved CO's and O's energies by 0.06 eV on average (2%), and by 0.13 at most.", "notes": ["The full, ordered layer is an idealised ending."], "adsorption_energy_eV": {"r²SCAN+rVV10": -1.05, "rev-vdW-DF2": -0.96, "vdW-DF2": -0.87}, "agreement": "The 3 functionals agree on the sign. They span 0.18 eV, or 17% of r²SCAN+rVV10's value.", "log10_of_the_desorption_rate_per_s": {"about": "Only an estimate, which takes the binding energy for the barrier. Its prefactor of 1e16 per second is assumed, and could be off by two or three powers of ten. Each 0.1 eV of error in the energy is about another, and r²SCAN+rVV10 mostly binds too strongly, so the true rate is probably higher, and may lie outside the range. A reaction may come first.", "150 °C": {"r²SCAN+rVV10": 3, "range_over_the_functionals": [3, 6]}, "300 °C": {"r²SCAN+rVV10": 7, "range_over_the_functionals": [7, 8]}}, "in_r²SCAN+rVV10": {"geometry": {"about": "A bond here is a distance within 0.4 Å of the sum of two covalent radii, or 0.3 Å with H.", "binding": "No atom of it is within bonding distance of the surface. It donates 1 hydrogen bond and accepts 1 hydrogen bond.", "hydrogen_bonds_ang": [{"adsorbate O–H···O": 1.61}, {"surface O–H···O": 1.65}], "height_of_its_lowest_O_over_the_outermost_O_ang": 2.26, "its_most_changed_bonds_free_and_adsorbed_ang": {"O–H": [[0.968, 1.01]], "C–O": [[1.356, 1.325], [1.204, 1.221]], "C–C": [[1.517, 1.535], [1.502, 1.501]]}, "largest_move_in_the_slab_but_for_H_ang": {"Ti": 0.05}, "shortest_distance_to_its_periodic_images_ang": 6.62}, "parts_of_the_energy_eV": {"straining_the_slab": 0.1, "straining_the_adsorbate": 0.15, "joining_the_two_in_those_shapes": -1.3}, "rVV10's_term_within_the_whole_eV": -0.32, "bader_charges_e": {"net_on_the_adsorbate's_atoms": -0.01, "at_its_closest_bonds_before_and_after": {"adsorbate H (which had bonds to 1 O)": [0.59, 0.65], "surface O (which had bonds to 3 Ti)": [-1.23, -1.28], "surface H (which had bonds to 1 O)": [0.61, 0.67], "adsorbate O (which had bonds to 1 C)": [-1.23, -1.25]}}, "dipole_of_the_free_adsorbate_debye": 1.65, "work_function_clean_and_covered_eV": [3.53, 3.56], "d_band_centre_of_the_clean_site_from_the_fermi_level_eV": {"Ti": 0.76}, "other_relaxed_structures": [{"binding": "No atom of it is within bonding distance of the surface. It donates 1 hydrogen bond and accepts 2 hydrogen bonds.", "energy_from_the_same_zero_eV": -1.05}, {"binding": "No atom of it is within bonding distance of the surface. It accepts 1 hydrogen bond.", "energy_from_the_same_zero_eV": -0.66}], "structure": {"about": "In Å, from the slab's nearest atom, with z along the outward normal.", "cell_ang": [[10.347, 0.0, 0.0], [-5.174, 8.961, 0.0], [0.0, 0.0, 31.0]], "adsorbate": ["C -0.22 -4.24 3.04", "C -0.10 -2.89 3.75", "C 0.39 -1.86 2.78", "O 1.56 -1.76 2.46", "O -0.58 -1.10 2.27", "H -0.51 -5.01 3.75", "H -0.96 -4.19 2.24", "H 0.75 -4.51 2.60", "H -1.06 -2.58 4.17", "H 0.64 -2.96 4.56", "H -0.23 -0.57 1.48"], "nearest_atoms_of_the_slab": ["O 0.00 0.00 0.00", "H 2.33 -1.51 1.02", "H 0.00 -5.97 1.04", "H -2.49 -1.48 1.04", "O 2.57 -1.48 0.06", "O 0.00 -2.97 -0.04", "O -2.58 -4.47 -0.03", "O -2.58 -1.48 0.08", "Ti 0.81 -1.49 -1.09", "O 0.00 -5.97 0.08", "Ti -1.70 0.08 -1.06", "O 2.58 -4.47 -0.03", "Ti 0.90 1.44 -1.05", "O -2.58 1.50 -0.03", "Ti -1.68 -3.04 -1.05", "H -0.01 3.00 1.05", "Ti 0.90 -4.39 -1.04", "O 2.58 1.50 -0.03", "Ti -1.81 -5.97 -1.05", "O 0.00 3.00 0.08", "N -0.88 -1.48 -2.24"]}}, "as_the_other_functionals_relaxed_it": {"rev-vdW-DF2": {"lattice_longer_by_percent": 0.1, "distance_from_its_H_to_Ti_ang": 2.94}, "vdW-DF2": {"lattice_longer_by_percent": 2.5, "distance_from_its_H_to_Ti_ang": 3.09}}, "orbital_levels_from_the_vacuum_eV": {"about": "An empty level within 1.2 eV of the vacuum is left out.", "r²SCAN+rVV10": {"free_adsorbate": {"highest_filled": -6.78}}}, "runs_below": "They are those on the slab with its adsorbate, and any that ran out of memory. The references' had like inputs, and are left out with their warnings. The first steps were stopped after six on purpose, which the DFT code can call a failure.", "run_times": ["relaxations with a learned potential, and not DFT (123 atoms): 50 s on one shared H100.", "search for poses with the learned potential PET-MAD-S 1.6.0 and D3 (123 atoms): 1,531 s on 16 vCPUs (AMD EPYC).", "r²SCAN+rVV10 first steps from several poses in the DFT code, 3 runs (123 atoms): 478 to 1,081 s each on 8 vCPUs (AMD EPYC).", "r²SCAN+rVV10 relaxation, 4 runs (123 atoms): 133 to 846 s each on 8 vCPUs (AMD EPYC).", "run in the DFT code that needed more memory, 2 runs: 444 to 802 s each on 8 vCPUs (AMD EPYC).", "r²SCAN+rVV10 single point (123 atoms): 464 s on 16 vCPUs (AMD EPYC).", "r²SCAN+rVV10 single point, 4 runs (123 atoms): 637 to 772 s each on 8 vCPUs (AMD EPYC).", "rev-vdW-DF2 relaxation (123 atoms): 225 s on 8 vCPUs (AMD EPYC).", "rev-vdW-DF2 single point (123 atoms): 164 s on 8 vCPUs (AMD EPYC).", "vdW-DF2 relaxation (123 atoms): 484 s on 8 vCPUs (AMD EPYC).", "vdW-DF2 single point (123 atoms): 119 s on 16 vCPUs (AMD EPYC)."]}